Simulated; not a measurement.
{"formula": "RbK2BiSe3", "space_group": "P2_13", "property": "orbital make-up of the electronic states", "method": {"name": "r²SCAN+rVV10, with Löwdin's projections of the states", "program": "our DFT code", "known_error": "In our tests on 61 crystals, our DFT code and VASP agreed within 0.05 eV on a centre and 1 point on a share nine times in ten, but another choice of orbitals often changes a share by 10 to 60% of itself, and typically moves a centre by 0.1 eV, or by 0.3 for an early metal's d and 0.7 for a metal's p."}, "notes": ["Our DFT code projects the states on free atoms' orbitals, made orthogonal by Löwdin's method, and our own script averages over energy, so counts and shares are approximate.", "A shell's centre is the mean energy of the middle 80% of its filled states, over all its element's atoms, and its marks are the means around their 10% and 90% points. Its count includes its share of the bonds, so a formally empty shell has one too.", "Energies are from the valence-band top, and states are counted down to −17 eV. A shell may have gaps between its marks, so its centre is a mean and needn't be a level. Weight in a distant band can pull a mark far out, and the centre too.", "The shares of the highest filled and the lowest empty state are means over any states that are degenerate with them. Those within 0.3 eV can differ, since a flatter band nearby can outweigh that state.", "The rest of the states lies in shells that aren't named, such as most elements' outer s, or in no orbital, as between the atoms. Most metals' empty p shells aren't projected on, so their neighbours' counts and shares take in part of that weight.", "These states are calculated without spin–orbit coupling, which would split Bi 6p, Rb 4p and Se 4p.", "The remaining notes are on the crystal's structure and ground state.", "Without spin–orbit coupling, the gap in r²SCAN+rVV10 of a compound of Pb, Bi or Po can be far wider than the real one, as it is in PbTe and Bi₂Te₃.", "With spin–orbit coupling a gap in r²SCAN+rVV10 is usually too narrow, so it needn't be nearer the real one than the gap without."], "caution": "The crystal's structure or ground state is in some doubt; see the notes after the results.", "values": {"filled_shells": {"Rb 4p": {"electrons_per_atom": 6.0, "centre_eV": -10.37, "lower_mark_eV": -10.6, "upper_mark_eV": -10.2}, "K 3p": {"electrons_per_atom": 6.0, "centre_eV": -12.82, "lower_mark_eV": -13.0, "upper_mark_eV": -12.6}, "Bi 6s": {"electrons_per_atom": 1.8, "centre_eV": -9.99, "lower_mark_eV": -12.7, "upper_mark_eV": -5.8}, "Bi 6p": {"electrons_per_atom": 2.6, "centre_eV": null, "lower_mark_eV": null, "upper_mark_eV": -1.3}, "Se 4p": {"electrons_per_atom": 5.0, "centre_eV": -0.87, "lower_mark_eV": -2.5, "upper_mark_eV": -0.1}}, "shares_within_0.3_eV_of_the_valence_band_top_percent": {"Se 4p": 93, "Bi 6p": 2, "Bi 6s": 2, "the rest": 3}, "shares_within_0.3_eV_of_the_conduction_band_bottom_percent": {"Bi 6p": 45, "Se 4p": 33, "Bi 6s": 4, "the rest": 18}, "shares_of_the_highest_filled_state_percent": {"Se 4p": 90, "Bi 6p": 5, "Bi 6s": 3, "the rest": 2}, "shares_of_the_lowest_empty_state_percent": {"Bi 6p": 45, "Se 4p": 36, "Bi 6s": 5, "the rest": 14}}, "structure": {"cell": {"a": 9.823}, "sites": [["Rb", "4a", 0.0712, 0.0712, 0.0712], ["K", "4a", 0.3144, 0.3144, 0.3144], ["K", "4a", 0.8207, 0.8207, 0.8207], ["Bi", "4a", 0.5348, 0.5348, 0.5348], ["Se", "12b", 0.0021, 0.2253, 0.3935]], "relaxed_in": "r²SCAN+rVV10", "starting_structure": "a calculated one from the Materials Project"}, "ground_state": {"method": "r²SCAN+rVV10", "program": "our DFT code", "energy_above_hull_meV_per_atom": 0, "magnetic_order": "none"}, "notes_on_the_results": {"notes": ["Part of Bi 6p lies far down, among the s bands, which pull its lower mark down to −8.9 eV, and can pull its centre too, which comes out at −2.70 eV, so neither is given as a value.", "The highest energy at which Rb 4p holds most of the states is −10.17 eV, and the next band begins 1.30 eV above that. The highest energy at which K 3p holds most of the states is −12.67 eV, and the next band begins 0.05 eV above that.", "The remaining notes are on the crystal's structure and ground state.", "The ground state's band edges weren't searched for again with spin–orbit coupling, so its gap with that may be too wide."]}, "run_times": {"this_property": ["Our DFT code, r²SCAN+rVV10 single point with density of states (28 atoms, 3×3×3 k-mesh, 6×6×6 k-mesh for the density of states): 2.6 min on 16 vCPUs (AMD EPYC)."]}}